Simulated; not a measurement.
{"material": "ZnO with Li on 4.17% of the cation sites and Ga on 4.17% of the cation sites, stress-free", "series": ["ZnO with 2 Li on cation sites and 2 X on cation sites, in a cell of 48 formula units, stress-free: the element X changes", "ZnO with n Li on cation sites and n Ga on cation sites, in a cell of 48 formula units, stress-free: the number n changes"], "method": "Plane-wave PAW DFT in our DFT code, with static nuclei, in a neutral periodic cell of 48 formula units, Zn44Li2Ga2O48. Structures were searched with the learned potential PET-MAD, which also proposed the steps, and relaxed on r²SCAN+rVV10's forces at the k-point (¼, ¼, ¼). Values in r²SCAN, PBEsol and LDA are each relaxed again in that functional, on its own lattice, and HSE06's are single points on the r²SCAN+rVV10 structures. Energies, gaps and charges are taken on four k-points that include Γ, after a search for lower electronic states, which also tries spin in the main method, and in the others if the gap is narrow. A gap is between the last filled and the first empty level there, a defect's included. The smooth cutoff is centred at 570 eV, or 510 eV in HSE06. The cell's size and c/a are free, and it keeps its hexagonal or cubic shape. The cations are in one fixed quasi-random arrangement. Coordinations are Hoppe's effective ones, with their weighted bond lengths. The layered structure is the wurtzite's own cell, relaxed with each column's mean buckling held at zero, so it needn't be a minimum. Rock salt and zinc blende have a quasi-random arrangement of their own. Two cells' levels are lined up by the mean electrostatic potential at their O atoms. There is no vibrational, surface or interface energy.", "known_errors": ["The checks against measurements give mean differences, for r²SCAN+rVV10 unless another method is named. Our marks were set beforehand. A value's is in brackets, and changes between compositions or stresses have to be within 50% of their size, with 80% going the right way.", "The lattice constant a, against AlScN and GaScN films: 0.8% off on 13 values (mark 1%); the changes are 31% off; 9 of 9 go the right way. This met our marks.", "The ratio c/a, against AlScN, AlBN, GaScN and ZnMgO films: 0.9% off on 20 values (mark 1.5%); the changes are 33% off; 12 of 12 go the right way. This met our marks.", "The HSE06 gap, against AlScN, AlBN, AlYN and ZnMgO films: 12% off on 13 values (mark 10%); the changes are 39% off; 7 of 8 go the right way. This missed our marks.", "The dopant's share past which rock salt is lower than wurtzite, against where it first appears in films: 33% off on 4 values (mark 25%). This missed our marks. It's 49% against 35 to 40% in AlScN, 37% against 58% in ZnMgO, and 19% against 30% in AlCrN.", "Other dopants weren't checked, nor the effects of vacancies or strain.", "VASP's r²SCAN+rVV10 differs by 1% on 7 energies (of 339 meV per formula unit on average).", "In undoped crystals, on 33 energies (of 350 meV per formula unit on average), the differences from the RPA are 3% for r²SCAN+rVV10, 5% for r²SCAN, 9% for PBEsol, 6% for LDA and 4% for HSE06.", "A doped cell's stress-free phases are searched twice, the second time harder. So a lower form may remain.", "Another quasi-random arrangement of the dopants changed 36 energies between phases by 5% on average, and 27 meV per formula unit at most."], "energy_over_the_wurtzite_phase_meV_per_formula_unit": {"layered hexagonal (held flat)": {"r²SCAN+rVV10": 96.5, "r²SCAN": 107.5, "PBEsol": 109.5, "LDA": 110.5, "HSE06": 119.5, "methods_agree_on_the_sign": "yes"}, "rock salt": {"r²SCAN+rVV10": 132.4, "r²SCAN": 185.0, "PBEsol": 200.0, "LDA": 189.8, "HSE06": 241.1, "methods_agree_on_the_sign": "yes"}, "zinc blende": {"r²SCAN+rVV10": 25.2, "r²SCAN": 25.7, "PBEsol": 21.2, "LDA": 20.9, "HSE06": 30.9, "methods_agree_on_the_sign": "yes"}}, "lowest_of_these": {"r²SCAN+rVV10": "wurtzite", "r²SCAN": "wurtzite", "PBEsol": "wurtzite", "LDA": "wurtzite", "HSE06": "wurtzite"}, "changes": {"from": "ZnO, stress-free", "the layered hexagonal (held flat) phase's energy over the wurtzite phase's, in meV per formula unit": {"r²SCAN+rVV10": -11.1, "r²SCAN": -11.3, "PBEsol": -12.2, "LDA": -13.9, "HSE06": -11.7, "methods_agree_on_the_sign": "yes"}, "the rock salt phase's energy over the wurtzite phase's, in meV per formula unit": {"r²SCAN+rVV10": -19.3, "r²SCAN": -20.9, "PBEsol": -24.2, "LDA": -26.9, "HSE06": -22.3, "methods_agree_on_the_sign": "yes"}, "the zinc blende phase's energy over the wurtzite phase's, in meV per formula unit": {"r²SCAN+rVV10": 7.8, "r²SCAN": 7.7, "PBEsol": 7.2, "LDA": 7.7, "HSE06": 8.0, "methods_agree_on_the_sign": "yes"}, "the wurtzite phase's gap, in eV": {"r²SCAN+rVV10": 0.01, "r²SCAN": 0.0, "PBEsol": 0.02, "LDA": 0.01, "HSE06": -0.03, "methods_agree_on_the_sign": "too close to tell"}, "the wurtzite phase's last filled and first empty levels, in eV": {"HSE06": [0.09, 0.06]}}, "phases": {"wurtzite": {"search": "PET-MAD relaxed 51 starts, of which 51 kept this phase, and r²SCAN+rVV10 refined 2.", "r²SCAN+rVV10": {"a_A": 3.22, "c_A": 5.181, "c_over_a": 1.609, "mean_u": 0.38, "least_and_most_buckling_of_a_column_A": [0.6, 0.67], "volume_per_cation_site_A3": 23.26, "by_element": {"Zn": {"coordination": 4.0, "bond_A": 1.965, "bader_charge_e": 1.29}, "Li": {"coordination": 4.0, "bond_A": 1.962, "bader_charge_e": 0.89}, "Ga": {"coordination": 4.0, "bond_A": 1.863, "bader_charge_e": 1.91}, "O": {"coordination": 4.0, "bond_A": 1.96, "bader_charge_e": -1.3}}}, "r²SCAN": {"a_A": 3.23, "c_A": 5.197}, "PBEsol": {"a_A": 3.224, "c_A": 5.199}, "LDA": {"a_A": 3.182, "c_A": 5.138}, "gap_eV": {"r²SCAN+rVV10": 1.22, "r²SCAN": 1.26, "PBEsol": 0.74, "LDA": 0.82, "HSE06": 2.54}}, "layered hexagonal (held flat)": {"r²SCAN+rVV10": {"a_A": 3.406, "c_A": 4.431, "c_over_a": 1.301, "mean_u": 0.5, "least_and_most_buckling_of_a_column_A": [0.0, 0.0], "volume_per_cation_site_A3": 22.25, "by_element": {"Zn": {"coordination": 4.4, "bond_A": 2.021, "bader_charge_e": 1.31}, "Li": {"coordination": 4.1, "bond_A": 2.022, "bader_charge_e": 0.9}, "Ga": {"coordination": 4.7, "bond_A": 1.929, "bader_charge_e": 1.94}, "O": {"coordination": 4.4, "bond_A": 2.016, "bader_charge_e": -1.32}}}, "r²SCAN": {"a_A": 3.412, "c_A": 4.456}, "PBEsol": {"a_A": 3.405, "c_A": 4.47}, "LDA": {"a_A": 3.365, "c_A": 4.408}, "gap_eV": {"r²SCAN+rVV10": 1.34, "r²SCAN": 1.39, "PBEsol": 0.87, "LDA": 0.98, "HSE06": 2.62}, "last_filled_and_first_empty_levels'_shifts_from_the_wurtzite_phase_eV": {"HSE06": [-0.04, 0.04]}}, "rock salt": {"search": "PET-MAD relaxed 51 starts, of which 51 kept this phase, and r²SCAN+rVV10 refined 2.", "r²SCAN+rVV10": {"a_A": 4.246, "volume_per_cation_site_A3": 19.13, "by_element": {"Zn": {"coordination": 5.9, "bond_A": 2.122, "bader_charge_e": 1.34}, "Ga": {"coordination": 6.0, "bond_A": 2.011, "bader_charge_e": 1.97}, "Li": {"coordination": 5.9, "bond_A": 2.17, "bader_charge_e": 0.9}, "O": {"coordination": 5.9, "bond_A": 2.118, "bader_charge_e": -1.34}}}, "r²SCAN": {"a_A": 4.259}, "PBEsol": {"a_A": 4.257}, "LDA": {"a_A": 4.205}, "gap_eV": {"r²SCAN+rVV10": 1.64, "r²SCAN": 1.63, "PBEsol": 0.95, "LDA": 1.19, "HSE06": 2.84}, "last_filled_and_first_empty_levels'_shifts_from_the_wurtzite_phase_eV": {"HSE06": [-0.04, 0.27]}}, "zinc blende": {"search": "PET-MAD relaxed 51 starts, of which 51 kept this phase, and r²SCAN+rVV10 refined 2.", "r²SCAN+rVV10": {"a_A": 4.53, "volume_per_cation_site_A3": 23.25, "by_element": {"Zn": {"coordination": 4.0, "bond_A": 1.964, "bader_charge_e": 1.28}, "Ga": {"coordination": 4.0, "bond_A": 1.86, "bader_charge_e": 1.9}, "Li": {"coordination": 3.9, "bond_A": 1.952, "bader_charge_e": 0.89}, "O": {"coordination": 4.0, "bond_A": 1.958, "bader_charge_e": -1.29}}}, "r²SCAN": {"a_A": 4.545}, "PBEsol": {"a_A": 4.54}, "LDA": {"a_A": 4.483}, "gap_eV": {"r²SCAN+rVV10": 1.06, "r²SCAN": 1.1, "PBEsol": 0.6, "LDA": 0.69, "HSE06": 2.29}, "last_filled_and_first_empty_levels'_shifts_from_the_wurtzite_phase_eV": {"HSE06": [0.09, -0.15]}}}, "r²SCAN+rVV10_structure_of_the_wurtzite_phase": {"cell_A": [[9.659, 0.0, 0.0], [0.0, 11.153, 0.0], [0.0, 0.0, 10.362]], "fractional_positions": {"Zn": "0.0014 0.0000 0.9987; 0.1681 0.2495 0.9985; 0.9999 0.1660 0.2488; 0.1670 0.4149 0.2489; 0.0043 0.9997 0.4995; 0.1706 0.2439 0.4999; 0.0008 0.1663 0.7494; 0.1689 0.4155 0.7501; 0.0008 0.4995 0.0004; 0.1669 0.7517 0.9992; 0.0027 0.6669 0.2522; 0.1692 0.9196 0.2547; 0.9984 0.4995 0.5035; 0.1660 0.7541 0.5022; 0.9997 0.6663 0.7513; 0.1705 0.9187 0.7454; 0.3331 0.0007 0.9950; 0.4993 0.2522 0.9941; 0.3349 0.1646 0.2512; 0.4981 0.4143 0.2474; 0.4967 0.2460 0.5046; 0.3373 0.1662 0.7449; 0.3358 0.4981 0.9984; 0.4994 0.7509 0.9977; 0.3312 0.6666 0.2495; 0.4982 0.9206 0.2543; 0.4983 0.7545 0.5024; 0.3345 0.6651 0.7510; 0.4971 0.9193 0.7459; 0.6656 0.0004 0.9981; 0.8330 0.2490 0.9984; 0.6657 0.1660 0.2491; 0.8346 0.4153 0.2503; 0.6620 0.0009 0.5005; 0.8329 0.2488 0.5016; 0.6629 0.1700 0.7482; 0.8294 0.4169 0.7510; 0.6637 0.4980 0.9948; 0.8337 0.7509 0.9988; 0.8330 0.9197 0.2523; 0.6660 0.4975 0.5069; 0.8344 0.7521 0.5023; 0.6659 0.6638 0.7522; 0.8328 0.9177 0.7499", "Li": "0.3339 0.0009 0.5004; 0.5016 0.4160 0.7513", "Ga": "0.3337 0.4988 0.5033; 0.6662 0.6664 0.2514", "O": "0.9997 0.9984 0.1893; 0.1669 0.2498 0.1895; 0.9998 0.1681 0.4387; 0.1745 0.4210 0.4430; 0.9994 0.9996 0.6898; 0.1664 0.2505 0.6889; 0.0004 0.1668 0.9401; 0.1670 0.4175 0.9398; 0.0004 0.5006 0.1920; 0.1673 0.7509 0.1907; 0.9998 0.6658 0.4413; 0.1678 0.9156 0.4405; 0.0001 0.4992 0.6921; 0.1669 0.7482 0.6915; 0.9996 0.6669 0.9427; 0.1660 0.9161 0.9377; 0.3343 0.9986 0.1851; 0.5010 0.2509 0.1873; 0.3346 0.1676 0.4370; 0.4919 0.4223 0.4404; 0.3336 0.0007 0.6885; 0.5003 0.2538 0.6901; 0.3331 0.1670 0.9378; 0.4997 0.4179 0.9404; 0.3329 0.5009 0.1911; 0.5076 0.7451 0.1941; 0.3337 0.6575 0.4428; 0.5001 0.9149 0.4395; 0.3319 0.5009 0.6805; 0.5009 0.7489 0.6903; 0.3333 0.6664 0.9413; 0.5004 0.9153 0.9388; 0.6663 0.9988 0.1888; 0.8326 0.2508 0.1893; 0.6660 0.1686 0.4386; 0.8323 0.4173 0.4397; 0.6673 0.0009 0.6905; 0.8342 0.2503 0.6908; 0.6669 0.1663 0.9395; 0.8336 0.4173 0.9427; 0.6663 0.5082 0.1941; 0.8250 0.7455 0.1949; 0.6660 0.6655 0.4314; 0.8326 0.9174 0.4409; 0.6662 0.5008 0.6911; 0.8323 0.7495 0.6908; 0.6671 0.6671 0.9439; 0.8336 0.9162 0.9413"}}, "run_times": ["one phase's search with PET-MAD, and its r²SCAN+rVV10 relaxations in our DFT code, 6 runs (96 atoms): 68 to 179 s each on 8 vCPUs (AMD EPYC, Intel Xeon).", "one route's r²SCAN+rVV10 relaxations and elastic bands in our DFT code, with starts and steps from PET-MAD (96 atoms): 1,043 s on 8 vCPUs (Intel Xeon).", "r²SCAN+rVV10 single points in our DFT code, with a search for lower electronic states and Bader charges (96 atoms): 925 s on 8 vCPUs (Intel Xeon).", "the phases, bands and saddle relaxed again in r²SCAN, in our DFT code, with steps from PET-MAD (96 atoms): 455 s on 8 vCPUs (Intel Xeon).", "r²SCAN single points in our DFT code, with a search for lower electronic states (96 atoms): 156 s on 8 vCPUs (AMD EPYC).", "the phases, bands and saddle relaxed again in PBEsol, in our DFT code, with steps from PET-MAD (96 atoms): 580 s on 8 vCPUs (Intel Xeon).", "PBEsol single points in our DFT code, with a search for lower electronic states (96 atoms): 311 s on 8 vCPUs (Intel Xeon).", "the phases, bands and saddle relaxed again in LDA, in our DFT code, with steps from PET-MAD (96 atoms): 374 s on 8 vCPUs (Intel Xeon).", "LDA single points in our DFT code, with a search for lower electronic states (96 atoms): 305 s on 8 vCPUs (Intel Xeon).", "HSE06 single points in our DFT code, with a search for lower electronic states (96 atoms): 42 s on one H100."]}